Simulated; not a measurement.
{"formula": "In4SnSe7", "space_group": "Pmn2_1", "property": "Bader charges", "method": {"name": "r²SCAN+rVV10, with Bader's analysis of the density", "program": "our DFT code", "known_error": "In our tests on over 100 crystals, our DFT code's and VASP's mean charges of an element differed by 0.01 e in the median, and by about 0.3 e at most, in perchlorates, where our DFT code's match a calculation with all the electrons."}, "notes": ["Sites are numbered by element in the order of the structure's list, and are given only where an element's atoms differ by 0.05 e or more.", "A Bader charge is not an oxidation state: in a salt it's usually smaller, and in an alloy it also counts how the atoms share the space.", "Our own script averages the atoms' charges, and gives any maximum of the density on a bond between two like atoms of a non-metal or metalloid to those atoms.", "The values leave out spin–orbit coupling.", "The remaining notes are on the crystal's structure and ground state.", "The gap in r²SCAN+rVV10 is typically 20 to 30% too narrow, by our tests."], "caution": "The crystal's structure or ground state is in some doubt; see the notes after the results.", "structure": {"cell": {"a": 16.067, "b": 6.985, "c": 6.542}, "sites": [["In", "4b", 0.1227, 0.1564, 0], ["In", "4b", 0.2462, 0.6766, 0.0014], ["Sn", "2a", 0, 0.4536, 0.5313], ["Se", "2a", 0, 0.3805, 0.106], ["Se", "4b", 0.1124, 0.1615, 0.5961], ["Se", "4b", 0.1123, 0.8178, 0.1345], ["Se", "4b", 0.2341, 0.6858, 0.5988]], "relaxed_in": "r²SCAN+rVV10", "starting_structure": "a calculated one from the Alexandria database"}, "values": {"mean_charges_e": {"In": 1.11, "Sn": 0.93, "Se": -0.77}, "charges_of_unlike_sites_e": {"Se1": -0.79, "Se2": -0.78, "Se3": -0.73, "Se4": -0.79}, "mean_basin_volumes_Å3": {"In": 20.5, "Sn": 33.6, "Se": 35.4}}, "ground_state": {"method": "r²SCAN+rVV10", "program": "our DFT code", "energy_above_hull_meV_per_atom": 32, "magnetic_order": "none"}, "notes_on_the_results": {"notes": ["The remaining notes are on the crystal's structure and ground state.", "Another structure of this formula, one built by analogy with a form of Ga₄SnSe₇, in space group Pc, lies 10 meV per atom below the crystal."]}, "run_times": {"this_property": ["Our DFT code, r²SCAN+rVV10 single point with Bader charges (24 atoms, 60 k-points): 57 s on 16 vCPUs (Intel Xeon)."]}}